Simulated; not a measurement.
{"title": "On bare monoclinic ZrO₂(-111), one Zr atom takes 1 hfac", "sort": "removal by an acid", "process": "A model of a step in thermal atomic layer etching. Materials and reagents are varied systematically, so this pair needn't be a known or workable etch.", "surface": "bare monoclinic ZrO₂(-111). The reacting atom is one of the top Zr atoms, chosen for its low coordination. It starts with 6 O as neighbours.", "notation": "Each energy is that of its equation's right side less the left, so it's negative where energy is released. What isn't in square brackets is a gas. hfac is hexafluoroacetylacetonate.", "series": [{"series": "On oxides, a metal atom takes 1 hfac", "what_changes": "the surface", "here": "bare monoclinic ZrO₂(-111)"}, {"series": "On bare monoclinic ZrO₂(-111), one Zr atom takes 1 of an anionic ligand", "what_changes": "the ligand", "here": "hfac"}, {"series": "On bare monoclinic ZrO₂(-111), one Zr atom takes one hfac after another", "what_changes": "their number", "here": 1}], "method": {"slab": "The slab was cut from the bulk crystal, with 3 trilayers, of which the lowest is held. Its back is bare and relaxed. For this record DFT relaxed all but the 36 held atoms of the slab's 108 (Zr₃₆O₇₂), in a periodic cell of 11.97 by 12.18 Å at 114° (1.33 nm²) that is 27.5 Å high.", "dft": "Plane-wave PAW DFT in our DFT code, with a cutoff of 570 eV (around which the plane waves fade out), the Γ point alone, Gaussian smearing of 0.02 eV and a dipole correction. Each gas is one molecule in a box, at the same cutoff. Structures were converged on r²SCAN+rVV10's own forces, to 0.03 eV/Å unless a doubt says otherwise, by our optimiser, in which a learned potential only chooses the next point. Each energy is then a single point with a search for lower electronic states, magnetic ones included. The values in HSE06-D3(BJ), rev-vdW-DF2, RPBE and ωB97M-V are such single points on r²SCAN+rVV10's structures, and not those methods' own minima or saddles. RPBE has no dispersion term, so can put a state that dispersion binds, as it does a large adsorbed molecule, far too high.", "search": "Each changed surface was searched with the potential PET-MAD-S 1.6, learned from r²SCAN without spin, with D3(BJ) added, in 432 relaxations from random starts, short hot dynamics, ligands placed anew, hops of anions and hops of protons. Only forms in which every ligand is whole and bonded to the reacting atom, and no other metal atom has moved by over 1.6 Å, were counted. Those counts include a deeper search, from new starts and with more moves of anions, for the surface with 1 hfac on its Zr atom and 1 H on its O atoms. Molecules' shapes and spins were searched with the learned potential OrbMol-v2. DFT relaxed the lowest one or few of each, and its own lowest is given. A lower form may exist."}, "known_errors": ["This sort missed our check against whether acetylacetone etches oxide powders continuously, a little or not at all, which tests only an order. Over 9 cases, the energy of an atom's whole removal from one flat face in r²SCAN+rVV10 put 7 of 20 like pairs (35%) in the measured order, where the mark was 75% and chance gives 50%. So these energies alone don't tell which oxides an acid etches. No other acid was tested. Split afterwards, 4 of 6 pairs of one valence were right, but only 3 of the other 14. The likely reason is that these energies lack the entropy of the gas that is used up, and so favour a metal that takes more ligands.", "A search with twice the effort and another seed led DFT to a form of one of the changed surfaces over 0.1 eV lower in 11 of 46 repeated cases (by up to 1.33 eV). Those repeats were made without any deeper search. On halides, slabs with 1.5 to 2.1 times the atoms changed 12 cases' energies by 0.076 eV on average (2.1% of their mean size), and by at most 0.22. VASP, on the same structures and where it found the same total moments, changed 26 cases' energies by 0.035 eV on average (1.3% of their mean size), and by at most 0.18. A finer k-mesh changed 24 cases' energies by 0.007 eV on average (0.2% of their mean size), and by at most 0.08.", "With two or more ligands on the atom, one search alone can miss a far lower form. ", "Molecules and crystals passed our check of the changes between like cases, against measured or tabulated enthalpies, which include the vibrations that these energies lack. r²SCAN+rVV10's mean errors, with their shares of the enthalpies' mean size, were 0.17 eV (5%) for 19 sublimations of halides, 0.10 eV (9%) for 13 gaseous dimers and adducts, 0.31 eV (33%) for 9 gas reactions that each exchange two to four F for Cl (half of it from InF₃ alone) and 0.33 eV (35%) for 4 reactions that form gaseous acetylacetonates. In the first two groups its values mostly lie above the enthalpies. On r²SCAN+rVV10's structures the four shares were 4, 8, 50 and 52% in HSE06-D3(BJ); 11, 10, 39 and 46% in rev-vdW-DF2; 43, 42, 41 and 53% in RPBE; 4, 5, 35 and 24% in ωB97M-V.", "Energies are electronic ones, extrapolated to no smearing, with no zero-point, thermal or entropy terms and no spin–orbit coupling. They hold for this slab and coverage, and the slab's size wasn't varied for this case.", "These are differences between minima. No barrier was calculated, nor any decomposition of the ligands, and each gas is the one written molecule, though some would condense or form larger ones."], "values": [{"quantity": "energy to take up the last ligand from its acid", "definition": "[the starting surface] + Hhfac → [the surface with 1 hfac on its Zr atom and 1 H on its O atoms]", "eV": {"r²SCAN+rVV10": -3.04, "HSE06-D3(BJ)": -2.89, "rev-vdW-DF2": -2.51, "RPBE": -0.78, "ωB97M-V": -3.2}, "agreement": "The 4 methods with dispersion agree on the sign, and span 0.69 eV, or 23% of r²SCAN+rVV10's value. RPBE, without dispersion, has the same sign as r²SCAN+rVV10."}], "states": {"about": "All of these are r²SCAN+rVV10's, unless a key names another method. An atom's number is its place in the cell, and a bonded neighbour is any atom within about 1.3 times the sum of the covalent radii. A slab's gap and edges are those of the whole thin slab at its k-points, surface states and underside included, so they aren't the material's own. The dipole is the whole cell's, and is positive where its positive end is on top. Numbers differ from state to state. Positions are those of the reacting atom, its ligands and their bonded neighbours, or of the atoms around a vacancy, with the vacuum along +z.", "each": [{"state": "the starting surface", "formula": "Zr₃₆O₇₂", "bonded_neighbours_Å": {"Zr99": "O106 1.98, O75 2.00, O96 2.13, O78 2.26, O105 2.27, O102 2.28"}, "bonds_that_tie_it_to_the_surface_Å": {"Zr99": [1.98, 2.0, 2.13, 2.26, 2.27, 2.28]}, "bader_charges_e": {"Zr99": 2.65}, "gap_eV": {"r²SCAN+rVV10": 4.17, "HSE06-D3(BJ)": 5.26}, "band_edges_from_the_vacuum_eV": {"r²SCAN+rVV10": {"highest_filled": -6.88, "lowest_empty": -2.71}, "HSE06-D3(BJ)": {"highest_filled": -7.57, "lowest_empty": -2.31}}, "dipole_e_Å": 0.0, "positions_Å": "O75 -0.26 2.79 12.31; O78 -3.07 3.64 12.66; O96 0.11 5.24 13.88; Zr99 -1.19 3.55 13.91; O102 -2.42 1.66 14.27; O105 -2.34 5.45 14.36; O106 0.34 2.67 14.81"}, {"state": "the surface with 1 hfac on its Zr atom and 1 H on its O atoms", "formula": "Zr₃₆C₅H₂O₇₄F₆", "other_starts_relaxed_by_dft_lie_higher_by_eV": [0.01, 0.23], "bonded_neighbours_Å": {"Zr99": "O75 2.07, O96 2.12, O78 2.17, O106 2.19, O109 2.22, O105 2.22, O102 2.24", "H123": "O106 0.96"}, "bonds_that_tie_it_to_the_surface_Å": {"Zr99": [2.07, 2.12, 2.17, 2.19, 2.22, 2.24]}, "ligands'_bonds_to_metal_atoms_Å": ["hfac: O109–Zr99 2.22, F120–Zr91 2.51, O121–Zr89 2.25"], "rise_from_its_starting_place_Å": 0.05, "bader_charges_e": {"Zr99": 2.73, "O109": -1.24, "O121": -1.25, "sum over the ligands": -0.83}, "gap_eV": {"r²SCAN+rVV10": 2.8, "HSE06-D3(BJ)": 3.85}, "band_edges_from_the_vacuum_eV": {"r²SCAN+rVV10": {"highest_filled": -6.57, "lowest_empty": -3.77}, "HSE06-D3(BJ)": {"highest_filled": -7.27, "lowest_empty": -3.42}}, "dipole_e_Å": 0.23, "positions_Å": "O75 -0.23 2.74 12.39; O78 -3.03 3.62 12.70; Zr89 -4.28 2.08 13.48; Zr91 -7.46 3.32 13.63; O96 0.09 5.21 13.85; Zr99 -1.27 3.59 13.96; O102 -2.26 1.58 14.18; O105 -2.37 5.49 14.25; O106 0.51 2.67 14.85; O109 -1.52 3.83 16.15; C110 -2.16 4.67 16.83; C111 -1.30 5.79 17.43; F112 -0.91 6.66 16.45; F113 -1.93 6.51 18.36; F114 -0.18 5.29 17.97; C115 -3.53 4.69 17.08; C116 -4.42 3.82 16.44; C117 -5.86 3.78 17.00; F118 -6.27 4.94 17.50; F119 -5.94 2.85 17.96; F120 -6.76 3.41 16.04; O121 -4.15 3.02 15.52; H122 -3.93 5.42 17.77; H123 0.61 2.58 15.80"}, {"state": "Hhfac", "formula": "C₅H₂O₂F₆", "bonded_neighbours_Å": {"H1": "O14 1.01"}, "bader_charges_e": {"H1": 0.65, "O14": -1.16}}]}, "run_times": ["r²SCAN+rVV10 relaxation in our DFT code, with the learned potential PET-MAD choosing the steps, 4 runs (108 to 123 atoms): 32 to 87 s each on 16 vCPUs (AMD EPYC).", "r²SCAN+rVV10 single point in our DFT code, with a search for lower electronic states, 4 runs (108 to 123 atoms): 66 to 132 s each on 16 vCPUs (AMD EPYC).", "search for low forms with the learned potential PET-MAD and D3(BJ), 3 runs (111 to 123 atoms): 1,598 to 3,126 s each on 16 vCPUs (AMD EPYC, Intel Xeon).", "search for low forms with the learned potential PET-MAD and D3(BJ), 2 runs (108 to 111 atoms): 1,792 to 2,085 s each on 32 vCPUs (AMD EPYC, Intel Xeon).", "rev-vdW-DF2 single point in our DFT code, with a search for lower electronic states, 2 runs (108 to 123 atoms): 32 to 67 s each on 16 vCPUs (AMD EPYC).", "RPBE single point in our DFT code, with a search for lower electronic states, 2 runs (108 to 123 atoms): 24 to 37 s each on 16 vCPUs (AMD EPYC).", "HSE06-D3(BJ) single point in our DFT code, with a search for lower electronic states, 2 runs (108 to 123 atoms): 20 to 24 s each on one H200.", "ωB97M-V single point in our DFT code, with a search for lower electronic states, 2 runs (108 to 123 atoms): 36 to 49 s each on one H200.", "search for a molecule's low forms with the learned potential OrbMol-v2 (15 atoms): 82 s on 8 vCPUs (AMD EPYC).", "r²SCAN+rVV10 relaxation of a molecule in our DFT code, with the learned potential OrbMol-v2 choosing the steps (15 atoms): 27 s on 16 vCPUs (AMD EPYC).", "r²SCAN+rVV10 single point of a molecule in our DFT code, with a search for lower electronic states (15 atoms): 29 s on 16 vCPUs (AMD EPYC).", "rev-vdW-DF2 single point of a molecule in our DFT code, with a search for lower electronic states (15 atoms): 20 s on 16 vCPUs (AMD EPYC).", "RPBE single point of a molecule in our DFT code, with a search for lower electronic states (15 atoms): 13 s on 16 vCPUs (AMD EPYC).", "HSE06-D3(BJ) single point of a molecule in our DFT code, with a search for lower electronic states (15 atoms): 19 s on one H200.", "ωB97M-V single point of a molecule in our DFT code, with a search for lower electronic states (15 atoms): 22 s on one H200."]}